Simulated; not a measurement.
{"formula": "Ba2Ga3Al", "space_group": "Cm", "property": "plasma frequency and Fermi velocity", "method": {"name": "r²SCAN", "program": "The DFT code and BoltzTraP2 26.3.1", "known_error": "In our tests on 28 metals, its plasma frequencies missed the measured ones by 13% in the median and were mostly too high, most of all in the magnets Fe and FeSn, at 1.7 and 2.6 times the measured."}, "notes": ["BoltzTraP2 interpolated the bands from 7811 irreducible k-points. The sums over the Fermi surface are at 300 K, without spin–orbit coupling. The plasma frequency is Drude's, unscreened. All electrons are taken to have one mean free path λ, which isn't calculated. Correlations that make electrons heavier are left out."], "structure": {"cell": {"a": 11.266, "b": 4.903, "c": 7.745, "beta": 133.07}, "sites": [["Ba", "2a", 0, 0, 0], ["Ba", "2a", 0.4975, 0, 0.3744], ["Ga", "2a", 0.1706, 0, 0.7666], ["Ga", "2a", 0.6697, 0, 0.9513], ["Ga", "2a", 0.8255, 0, 0.4245], ["Al", "2a", 0.3278, 0, 0.6089]], "relaxed_in": "r²SCAN", "starting_structure": "a calculated one from the Materials Project"}, "values": {"plasma_frequency_eV": 2.11, "rms_fermi_velocity_1e5_m_per_s": 5.53, "resistivity_times_mean_free_path_1e-16_ohm_m2": 65.9, "lowest_plasma_frequency_eV": 1.57, "highest_plasma_frequency_eV": 2.57, "resistivity_times_mean_free_path_along_best_axis_1e-16_ohm_m2": 47.6, "resistivity_times_mean_free_path_along_worst_axis_1e-16_ohm_m2": 107}, "ground_state": {"method": "r²SCAN", "program": "dft", "energy_above_hull_meV_per_atom": 39, "magnetic_order": "none"}, "notes_on_the_results": {"notes": ["The plasma frequency is 2.57 eV along b, 2.06 at 18° from c and 1.57 at 18° from the normal to the bc plane, with a root mean square of 2.11. On their own k-mesh, these sums have 0.14 states per eV and atom at the Fermi level.", "The resistivity times λ is 47.6 × 10⁻¹⁶ Ω m² along b, 66.1 at 20° from c and 107 at 20° from the normal to the bc plane, with a harmonic mean of 65.9."]}, "run_times": {"this_property": ["r²SCAN single point with band energies (6 atoms, 288 k-points, bands at 143 k-points): 55 s on 4 vCPUs (Intel Xeon).", "r²SCAN single point with band energies, 10 runs (6 atoms, 288 k-points): from 10 s (bands at 352 k-points) to 1.8 min (bands at 2,603 k-points) on 16 vCPUs, summing to 7.3 min.", "BoltzTraP2, band interpolation and Boltzmann transport, 4 runs (6 atoms, 4 bands): from 4 s (143 irreducible k-points) to 35 s (2,684 irreducible k-points) on 4 vCPUs (AMD EPYC), summing to 52 s.", "BoltzTraP2, band interpolation and Boltzmann transport (6 atoms, 4 bands, 7,811 irreducible k-points): 4.4 min on 32 vCPUs (AMD EPYC).", "Together these used 4.4 vCPU-hours."]}}